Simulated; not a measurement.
{"formula": "P2TeS6", "space_group": "R3", "property": "point defect", "of": {"defect": "S vacancy", "site": ["S", "9b", 0, 0.6828, 0.1427]}, "method": {"name": "DD-RSH-CAM supercell at one k-point, with the atoms held where r²SCAN+rVV10 left them after a search in PBEsol, and corrected for its size", "program": "VASP 6.6.1, with our DFT code for the band gap and the permittivities, and pydefect 0.10.1 for the correction", "known_error": "Seven anion vacancies' levels were 0.2 eV from measured ones on average."}, "notes": ["Charges from +4 to −2 were calculated, in a supercell of 54 atoms whose images lie 11.4 Å apart. There, at one mean-value k-point, away from Γ, VASP relaxed 13 defect structures with PBEsol, and then, with r²SCAN+rVV10, the best at each charge that the defect held. A relaxation stops, often at its first step in the second functional, once it is predicted to gain under 4 meV more in the first or 8 meV in the second, and that gain is counted. One that runs out of steps may have up to 50 meV left. The size correction (after Kumagai and Oba) uses a static permittivity of 6 to 32 by axis. Of two sites it is on the one that is lowest at a charge of +2, by 0.00 eV in PBEsol. Its other charges were started only there, and on another site its levels may differ.", "The remaining notes are on the crystal's structure and ground state.", "The gap in r²SCAN+rVV10 is typically 20 to 30% too narrow, by our tests.", "With spin–orbit coupling a gap in r²SCAN+rVV10 is usually too narrow, so it needn't be nearer the real one than the gap without."], "caution": "Some of these results are doubtful; see the notes after them.", "values": {"host_band_gap_eV": 2.2, "stable_charges": [2, 0, -2], "further_charges_may_be_stable": true, "transition_levels": [{"charges": "+2/0", "above_valence_band_eV": 0.44, "below_conduction_band_eV": 1.76}, {"charges": "0/-2", "above_valence_band_eV": 1.11, "below_conduction_band_eV": 1.09}]}, "structure": {"cell": {"a": 6.141, "c": 19.541}, "sites": [["P", "3a", 0, 0, 0], ["P", "3a", 0, 0, 0.1136], ["Te", "3a", 0, 0, 0.3896], ["S", "9b", 0, 0.6828, 0.1427], ["S", "9b", -0.0084, 0.3126, 0.9712]], "relaxed_in": "r²SCAN+rVV10", "starting_structure": "a guess, made by putting other elements into another crystal's structure, and relaxing or resizing it with learned potentials"}, "ground_state": {"method": "r²SCAN+rVV10", "program": "our DFT code", "energy_above_hull_meV_per_atom": 0, "magnetic_order": "none"}, "notes_on_the_results": {"notes": ["From another starting structure this defect rearranged the whole cell, so a lower form exists, its energies are upper limits, and its levels may be wrong.", "VASP then ran DD-RSH-CAM on five of the defect's structures and on the perfect cell, with the atoms held. Those are the states that were stable in r²SCAN or might become so, and the hybrid hasn't tested any other charge. The valence-band top is the perfect cell's highest level, moved by r²SCAN's step from its k-point to the true top, and the gap of 2.2 eV is DD-RSH-CAM's by our DFT code. These values leave out spin–orbit coupling, which narrows the ground state's gap by 0.17 eV. DD-RSH-CAM's share of exact exchange falls from 100% at short range to 13% at long range, which is the inverse of the crystal's electronic permittivity, and is half way between at 0.4 Å.", "As the Fermi level rises through the gap, the defect's charge goes from +2 to 0, then −2. (+2/0) lies 0.44 eV above the valence-band top and 1.76 eV below the conduction-band bottom. It takes more than one electron at once (negative U), and there the charge +1 lies 0.19 eV higher. (0/−2) lies 1.11 eV above the valence-band top and 1.09 eV below the conduction-band bottom. It takes more than one electron at once, but there the charge −1 lies 0.06 eV higher, so near that a negative U isn't shown.", "Counting from the valence-band top, the study from r²SCAN+rVV10's energies, in HSE06's gap of 2.0 eV, has (+2/0) at 0.25 eV; (0/−1) at 0.96 eV; (−1/−2) at 0.98 eV. That puts (+2/0) 1.75 eV, (0/−1) 1.04 eV and (−1/−2) 1.01 eV below HSE06's conduction-band bottom.", "At a charge of +2, its nearest P (at first 2.03 Å away) moves about 0.4 Å outwards. At a charge of 0, its nearest P (at first 2.03 Å away) moves about 0.25 Å inwards. At a charge of −2, its nearest P (at first 2.03 Å away) moves about 0.15 Å inwards.", "The remark that a lower form exists rests on a run at a charge of −4, beyond the charges that were calculated here. So a further charge may be stable, but that doesn't show a lower form at any of these."]}, "run_times": {"this_property": ["Our DFT code, r²SCAN DFPT permittivity and Born charges with their ground state (9 atoms, 81 k-points, further k-points of its own for the field's response): 10 s on 16 vCPUs (AMD EPYC).", "Our DFT code, RPA@r²SCAN dielectric matrix at one q-point with its ground state (9 atoms, 4 k-points, 887 empty bands, 150 eV screening cutoff): 15 s on 16 vCPUs (Intel Xeon).", "Our DFT code, DD-RSH-CAM single point (9 atoms, 4×4×4 k-mesh): 38 s on 16 vCPUs (Intel Xeon).", "Our DFT code, DD-RSH-CAM's screened stand-in single point with band energies (9 atoms, 4×4×4 k-mesh, bands at 3 k-points): 52 s on 16 vCPUs (AMD EPYC).", "Our DFT code, r²SCAN single point, 2 runs (9 atoms): 8 s (4×4×4 k-mesh) and 14 s (200 k-points) on 4 vCPUs (AMD EPYC).", "Our DFT code, r²SCAN single point with band energies, 3 runs (9 atoms, 4×4×4 k-mesh): from 30 s (bands at 30 k-points) to 37 s (bands at 49 k-points) on 4 vCPUs (Intel Xeon), summing to 1.7 min.", "Our DFT code, HSE06 single point with band energies (9 atoms, 4×4×4 k-mesh, bands at 3 k-points): 92 s on 16 vCPUs (AMD EPYC).", "Our DFT code, r²SCAN single point with band energies (9 atoms, 98 k-points, bands at 4 k-points): 6 s on 4 vCPUs (AMD EPYC).", "Our DFT code, r²SCAN DFPT Γ-point phonons, permittivity and Born charges with their ground state (9 atoms, 81 k-points, further k-points of its own for the field's response): 22 s on 16 vCPUs (AMD EPYC).", "pydefect, finite-size charge corrections, 20 runs: 2 to 3 s each on 4 vCPUs, summing to 46 s.", "Its runs, timed or not, include those on the perfect crystal, and the semilocal search for the defect's structures."]}}